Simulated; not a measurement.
{"film": "amorphous InGaZnO₄ (cooled at 3 K/ps)", "defect": "one added H", "method": "Plane-wave PAW DFT in VASP 6.6.1, with the potentials In_d, Ga_d_GW, Zn, O and H, at 450 eV, in a periodic amorphous cell of about 72 metal atoms, made self-consistent at the one k-point (¼, ¼, ¼). Each run begins with a rough one in PBEsol, which in a charged cell gives a BRMIX warning, as it starts from neutral atoms. Every run is a single point at a structure that r²SCAN relaxed in our DFT code, in a cell that a learned potential had quenched. A defect's structure is a minimum from a search about one site. It needn't be the lowest there, nor its charge the stable one. The cell has one defect for about 100 O, and a uniform background cancels any charge. Its O are matched to the perfect film's by the least movement, which also names any vacant site, and a distance from the defect is from the nearest of that site and its H. r²SCAN and LAK are meta-GGAs, and HSE06 is a screened hybrid. A quadrupole coupling, as NMR sees it, is C_Q = eQV_zz/h, where V_zz is the largest principal value in size of the electric field gradient at the nucleus, with the atoms at rest and no spin. η is that tensor's asymmetry, from 0 to 1, and near 1 the sign of C_Q means little. Q is 2.85783 for ²H, −25.58 for ¹⁷O, 772 for ¹¹⁵In, 107 for ⁷¹Ga and 122 for ⁶⁷Zn, in mb (Pyykkö, Mol. Phys. 116, 1328, 2018), the last good to 8%. The cores are frozen, so their polarisation is left out. The atoms described are any H, any hydroxyl's O, the nearest metal to any H on metal and, where electrons are trapped, the nearby metal or pair of metals whose spheres gain most s electrons in r²SCAN. Beside an H, those must also match the metals that hold the electrons in our DFT code. If that leaves no O or no metal, the most changed one is added, which is that within 4 Å whose 1s level the defect moves most, up or down. In, Ga and Zn count as bonded to O within 2.65, 2.35 and 2.5 Å, and to H within 2.45, 2.2 and 2.25, and H to O within 1.3.", "film's_making": "The film is modelled by 8 cubic, periodic and stoichiometric cells of 168 atoms, with no surface and no hydrogen of their own. A learned potential cooled each from a melt, at 3 K/ps from 1,900 to 700 K, at no pressure. r²SCAN relaxed the cells to zero pressure, though a cube keeps a shear stress of about 1 GPa, and aged them: it put a vacancy (neutral, and +2) or a proton at each O, or a hydride beside each metal atom, relaxed, undid that and relaxed again, and kept any form that was over 0.04 eV lower with no O–O or metal–metal bond. A wider search can still find lower ones. A sputtered or ALD film isn't made so, and its structure may differ.", "known_errors": "Against PySCF's r²SCAN with all electrons in 11 small molecules, the gradients at In, Ga and Zn were on average 10 to 12% too small with the usual potentials, and 2 to 4% with semicore ones, which free the next s and p shells. With either they were about 4% too small at O, and 3% too large at H. In four cells of amorphous InGaZnO₄, semicore potentials raised In's by 10%, Ga's by 9% and Zn's by 4%. No value here is corrected for that. In five defects' cells with the usual potentials, a cutoff of 600 eV or four k-points moved an element's in r²SCAN by under 1% on average. No larger cell was tried, and no second code has repeated a film.", "lab_check": "Against seven measured couplings of Zn, Ga and O in crystalline oxides and hydroxides, r²SCAN's median miss was 20%, which misses our bar of 15%, LAK's 20% and HSE06's 18%. r²SCAN's were 20 to 26% too small at three Ga, 43% at the one Zn, and up to 17% too large at three O. With semicore potentials, which we tried afterwards, its median miss was 18%. We found none at In or H, or in a film.", "series": "Quadrupole couplings: added H atoms in amorphous InGaZnO₄ (cooled at 3 K/ps)", "cell": {"name": "cell 1, site 100", "atoms_with_no_defect": "In24 Ga24 Zn24 O96", "side_Å": 12.86, "film's_density_g/cm³": 5.88}, "charge": "+1", "hydrogen_is": "a hydroxyl", "atoms_within_4_Å_of_the_defect_or_described_below,_by_their_numbers_in_this_cell,_xyz_in_Å": "H 168: 0.00 0.00 0.00; O 99: -0.20 -0.76 0.61; O 81: -0.74 1.54 -0.43; In 8: -2.02 0.48 0.95; Zn 58: 1.26 -0.74 1.93; Zn 68: -0.58 -2.21 -0.78; O 125: 1.93 1.01 1.36; O 100: 1.24 0.23 -2.41; Ga 24: 0.10 1.77 -2.08; O 85: -2.06 -1.25 -1.46; In 16: 0.45 2.54 1.13; Ga 46: 2.24 -1.20 -1.68; O 127: 1.59 2.67 -0.87; O 139: 1.18 -2.63 -1.47; Ga 47: 2.86 1.53 -0.23; O 83: -1.10 1.91 2.40; O 130: 3.40 -0.12 -0.78; O 84: 1.76 -2.65 1.89; O 109: -2.27 -0.41 2.94; O 132: -1.24 1.13 -3.38; O 96: -0.79 -3.76 0.33; O 158: -3.29 -1.82 1.08; O 78: 0.69 -0.74 3.82; Zn 56: -2.26 -0.56 -3.23", "about_this_form": ["A wider search in r²SCAN has since found a lower form at this site and charge.", "The film doesn't go back once this defect is undone, so its changes include a lasting rearrangement."], "nuclei": [{"nucleus": "²H of atom 168", "is": "a hydroxyl's H", "neighbours_(and_how_many_O_each_metal_has)": "nearest O at 0.988 and 1.77 Å; its O has Zn at 1.97 Å (4 O), Zn at 2.05 Å (4 O), In at 2.23 Å (6 O)", "C_Q_MHz": {"r²SCAN": 0.224, "LAK": 0.222, "HSE06": 0.226}, "η": {"r²SCAN": 0.02, "LAK": 0.02, "HSE06": 0.01}}, {"nucleus": "¹⁷O of atom 99", "is": "a hydroxyl's O", "neighbours_(and_how_many_O_each_metal_has)": "Zn at 1.97 Å (4 O), Zn at 2.05 Å (4 O), In at 2.23 Å (6 O); H at 0.988 Å", "from_the_defect_Å": 0.99, "in_the_perfect_film": "Zn at 1.87 Å (4 O), Zn at 1.93 Å (4 O), In at 2.07 Å (5 O)", "moved_from_there_Å": 0.56, "in_the_perfect_film_in_r²SCAN": {"C_Q_MHz": 3.48, "η": 0.45}, "C_Q_MHz": {"r²SCAN": -4.45, "LAK": -4.89, "HSE06": -4.43}, "η": {"r²SCAN": 0.18, "LAK": 0.17, "HSE06": 0.21}}, {"nucleus": "¹¹⁵In of atom 8", "is": "the most changed metal within 4 Å", "neighbours": "O at 2.04, 2.16, 2.19, 2.23, 2.24 and 2.63 Å; nearest metal In at 3.22 Å", "from_the_defect_Å": 2.28, "in_the_perfect_film": "O at 2.05, 2.07, 2.11, 2.29 and 2.31 Å; nearest metal In at 3.21 Å", "moved_from_there_Å": 0.14, "in_the_perfect_film_in_r²SCAN": {"C_Q_MHz": -275, "η": 0.97}, "C_Q_MHz": {"r²SCAN": 253, "LAK": 251, "HSE06": 267}, "η": {"r²SCAN": 0.7, "LAK": 0.69, "HSE06": 0.7}}], "other_atoms_within_4_Å": {"columns": "the atom (and its neighbours), its distance from the defect in Å, C_Q in MHz in the perfect film in r²SCAN, the same here in r²SCAN, LAK and HSE06, and η here in r²SCAN", "rows": ["O 81 (In2Ga) 1.77 -5.05 -4.69 -4.40 -4.92 0.56", "Zn 58 (4 O) 2.42 24.2 20.2 20.6 20.4 0.48", "Zn 68 (4 O) 2.42 -14.1 -22.3 22.6 -23.4 0.99", "O 125 (InGaZn2) 2.57 -2.90 -3.22 -3.15 -3.24 0.49", "O 100 (Ga3) 2.72 5.34 5.10 4.80 5.31 0.54", "Ga 24 (5 O) 2.74 -13.1 -7.1 -7.2 -7.5 0.21", "O 85 (GaZn2) 2.81 3.32 3.57 3.30 3.71 0.07", "In 16 (6 O) 2.81 165 -151 -151 -157 0.75", "Ga 46 (4 O) 3.04 -26.0 -25.8 -25.9 -27.0 0.37", "O 127 (InGa2Zn) 3.23 -2.69 -2.60 -2.46 -2.71 0.57", "O 139 (InGaZn) 3.24 4.69 5.67 5.31 5.86 0.61", "Ga 47 (4 O) 3.26 22.6 20.5 20.5 21.3 0.66", "O 83 (In3Zn) 3.26 1.62 -1.46 1.33 -1.59 0.91", "O 130 (Ga2Zn) 3.49 4.75 4.64 4.32 4.83 0.89", "O 84 (Ga2Zn2) 3.70 4.86 5.99 5.77 6.11 0.40", "O 109 (In2Ga) 3.74 3.61 3.97 3.61 4.22 0.39", "O 132 (InGaZn2) 3.78 -2.29 -2.61 -2.51 -2.64 0.50", "O 96 (GaZn2) 3.85 -4.33 4.37 -4.07 4.59 0.98", "O 158 (In2Ga2, was InGa2Zn) 3.91 -5.10 -4.63 -4.46 -4.72 0.87", "O 78 (In2Zn2) 3.95 2.21 -2.17 -2.07 -2.30 0.69", "Zn 56 (4 O) 3.98 13.5 13.1 13.4 13.3 0.46"]}, "run_times": ["r²SCAN ground state, with core levels and field gradients, in VASP, 2 runs (168 to 169 atoms): 471 to 583 s each on 16 vCPUs (Intel Xeon).", "LAK ground state, with core levels and field gradients, in VASP (169 atoms): 779 s on 16 vCPUs (Intel Xeon).", "HSE06 ground state, with core levels and field gradients, in VASP (169 atoms): 2,687 s on 16 vCPUs (Intel Xeon)."]}